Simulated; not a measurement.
{"material": "amorphous La₀.₆Si₀.₄O₁.₄₆N₀.₁₆ on 4H-SiC", "family": "amorphous insulators on GaN and silicon carbide", "design": {"channel": "4H-SiC", "host": "La", "guest": "Si", "share": 0.4, "nitrogen": 0.1}, "what": "one cell of amorphous La₀.₆Si₀.₄O₁.₄₆N₀.₁₆", "formula": "La24N6O59Si16", "method": "Quenched from the melt with the learned potential PET-MAD, which also gave the vibrations, and relaxed with its cell in r²SCAN (our DFT code). The gap with vibrations is from one snapshot, so its difference from the gap at rest is noisy. A gap is at Γ. It passes over one filled level for every 20 anions, and up to as many empty ones that are spread over fewer than ten atoms. The optical permittivity is from r²SCAN in VASP.", "check_against_measurements": {"summary": "Barriers for holes were compared with 18 photoemission values from three groups, mostly of simple oxides on GaN. A change of insulator within one group's values was 0.63 eV off, against 1.03 eV for predicting no change, but among the metal oxides alone it was hardly better than predicting no change. Barriers for electrons failed the same check (1.6 eV off, no better than no change), and oxynitrides, the interface's own dipole and the other properties are unchecked.", "properties": {"barrier for holes": {"bar": "missed, with an error in a change of 0.63 eV, where 0.5 was allowed and predicting no change gives 1.03", "least_change_taken_as_resolved": "0.65 eV"}}, "failed": {"barrier for electrons": "an error in a change of 1.63 eV, against a bar of 0.50 and 1.60 for predicting no change"}}, "known_limit": "Against 12 measured cases on GaN and SiC, ten of this method's conduction edges were within about 0.8 eV, as often high as low. MgO's was about 3 eV too low, and that of an oxide of Al and Ti 1.5 eV too high. So a change in the barrier for electrons between insulators was no better than predicting none.", "caveats": ["By our own rule, a cell is partly crystallised if its cations' strongest Bragg peak is over half a perfect crystal's. Glassy ones have 0.15 to 0.4 of it, and some lie between.", "The hybrid's gaps of these glasses can miss those of real films by about 2 eV either way. Silica's is 9.9 eV against a measured 8.9 (Afanas'ev and Stesmans, 2000), and MgO's barriers on GaN are 2.3 eV for holes and 0.1 for electrons, against a measured 1.2 and 2.8 (Supardan and colleagues, 2019)."], "quench_ps": 13.8, "partly_crystallised": false, "density_g_cm3": 4.862, "optical_permittivity_zz": 3.543, "gap_ev": {"r2scan": 3.688, "hse06": 4.587, "dielectric_dependent_pbe0": 5.584, "dielectric_dependent_pbe0_with_vibrations": 5.267}, "cations": {"La": {"anions_around": 6.875, "median_bond_angstrom": 2.495}, "Si": {"anions_around": 4.0, "median_bond_angstrom": 1.64}}, "largest_force_left_ev_angstrom": 0.049, "structure_from_learned_potential": {"lattice_angstrom": [[11.763, 0.0, 0.0], [0.0, 11.763, 0.0], [0.0, 0.0, 11.763]], "sites_fractional": [["La", 0.9088, 0.7211, 0.4377], ["O", 0.9267, 0.9058, 0.5331], ["O", 0.4244, 0.3405, 0.6411], ["La", 0.5088, 0.1175, 0.3053], ["Si", 0.7329, 0.0166, 0.1293], ["O", 0.6769, 0.251, 0.7571], ["O", 0.7958, 0.9767, 0.0077], ["Si", 0.0149, 0.1708, 0.947], ["O", 0.6318, 0.2686, 0.3683], ["O", 0.5144, 0.5825, 0.2716], ["O", 0.4096, 0.4445, 0.0701], ["O", 0.2518, 0.4667, 0.5322], ["O", 0.9892, 0.6724, 0.8407], ["O", 0.9742, 0.5147, 0.4791], ["Si", 0.0659, 0.7078, 0.2029], ["La", 0.1448, 0.4887, 0.3722], ["Si", 0.3414, 0.375, 0.1646], ["O", 0.0975, 0.3036, 0.3284], ["La", 0.6263, 0.6546, 0.5401], ["La", 0.7, 0.3095, 0.9513], ["O", 0.105, 0.2665, 0.8991], ["La", 0.8298, 0.1737, 0.384], ["La", 0.2487, 0.7008, 0.5722], ["Si", 0.5793, 0.1543, 0.7876], ["O", 0.1955, 0.6789, 0.1595], ["O", 0.5246, 0.8873, 0.3113], ["O", 0.8481, 0.9975, 0.7713], ["Si", 0.4152, 0.5401, 0.3531], ["N", 0.0132, 0.1757, 0.5198], ["O", 0.76, 0.1441, 0.5649], ["O", 0.3597, 0.6168, 0.901], ["O", 0.7109, 0.847, 0.8487], ["La", 0.3586, 0.9647, 0.7032], ["La", 0.9128, 0.5664, 0.6905], ["O", 0.3652, 0.0199, 0.206], ["Si", 0.1712, 0.969, 0.9402], ["O", 0.0305, 0.1699, 0.0839], ["N", 0.5727, 0.4551, 0.8945], ["O", 0.3241, 0.6377, 0.3844], ["Si", 0.0736, 0.4009, 0.8697], ["La", 0.8564, 0.613, 0.0126], ["O", 0.6935, 0.6143, 0.1115], ["La", 0.3884, 0.3895, 0.8578], ["La", 0.4495, 0.9808, 0.0209], ["Si", 0.0943, 0.1876, 0.406], ["Si", 0.4139, 0.6562, 0.7802], ["O", 0.9847, 0.3937, 0.7651], ["La", 0.5084, 0.6271, 0.0504], ["N", 0.0579, 0.8146, 0.3017], ["O", 0.3491, 0.7696, 0.7327], ["Si", 0.3785, 0.4569, 0.5856], ["La", 0.9854, 0.9555, 0.1632], ["La", 0.9859, 0.3606, 0.1522], ["La", 0.9062, 0.2156, 0.6814], ["O", 0.0186, 0.4678, 0.9815], ["O", 0.6836, 0.0181, 0.3802], ["O", 0.4282, 0.8045, 0.0888], ["O", 0.1902, 0.4673, 0.8447], ["O", 0.7288, 0.8945, 0.1996], ["O", 0.8254, 0.0957, 0.1893], ["O", 0.2914, 0.8611, 0.4664], ["O", 0.0541, 0.7072, 0.5946], ["O", 0.7704, 0.5577, 0.8442], ["N", 0.7522, 0.5458, 0.4206], ["O", 0.2088, 0.3544, 0.1344], ["O", 0.4943, 0.895, 0.8472], ["O", 0.1473, 0.8435, 0.8928], ["O", 0.0358, 0.0905, 0.3099], ["Si", 0.6594, 0.8921, 0.3236], ["O", 0.8045, 0.4043, 0.089], ["O", 0.2237, 0.1347, 0.402], ["Si", 0.5887, 0.8158, 0.7869], ["Si", 0.7586, 0.9763, 0.8725], ["O", 0.5841, 0.8426, 0.6514], ["O", 0.6543, 0.0663, 0.8701], ["O", 0.0583, 0.0459, 0.8991], ["O", 0.1675, 0.9303, 0.6613], ["O", 0.524, 0.0976, 0.6774], ["O", 0.1695, 0.9722, 0.0789], ["O", 0.9951, 0.751, 0.0884], ["O", 0.4962, 0.2106, 0.8826], ["O", 0.6092, 0.0741, 0.1228], ["O", 0.3399, 0.4414, 0.2899], ["La", 0.6856, 0.4646, 0.251], ["La", 0.1133, 0.9556, 0.4716], ["O", 0.8675, 0.3724, 0.3273], ["O", 0.7153, 0.8026, 0.4102], ["O", 0.289, 0.0218, 0.8932], ["N", 0.5612, 0.6747, 0.8079], ["La", 0.0061, 0.8498, 0.7368], ["O", 0.4687, 0.4838, 0.4715], ["La", 0.2176, 0.148, 0.1906], ["La", 0.3327, 0.822, 0.2677], ["Si", 0.8554, 0.4493, 0.4457], ["La", 0.1612, 0.651, 0.9519], ["N", 0.3941, 0.5632, 0.6769], ["O", 0.8269, 0.3644, 0.5524], ["O", 0.7989, 0.7129, 0.6135], ["O", 0.3989, 0.2519, 0.1928], ["La", 0.6222, 0.3158, 0.5686], ["O", 0.8891, 0.2056, 0.907], ["O", 0.6499, 0.5026, 0.6693], ["Si", 0.6378, 0.5424, 0.8029], ["La", 0.7419, 0.9496, 0.579], ["O", 0.0068, 0.5853, 0.2415]]}, "structure_after_r2scan": {"lattice_angstrom": [[11.769, 0.208, 0.035], [0.208, 11.865, -0.105], [0.035, -0.105, 11.772]], "sites_fractional": [["La", 0.9136, 0.718, 0.4357], ["O", 0.9254, 0.9046, 0.536], ["O", 0.4302, 0.3421, 0.6334], ["La", 0.5076, 0.1203, 0.3039], ["Si", 0.7307, 0.0083, 0.1298], ["O", 0.6751, 0.2458, 0.7559], ["O", 0.7945, 0.9704, 0.0064], ["Si", 0.0106, 0.1761, 0.9506], ["O", 0.6323, 0.2694, 0.3651], ["O", 0.5092, 0.5886, 0.2718], ["O", 0.4055, 0.4443, 0.0692], ["O", 0.2552, 0.4683, 0.5327], ["O", 0.9903, 0.6758, 0.8378], ["O", 0.9742, 0.5088, 0.479], ["Si", 0.0738, 0.7101, 0.2069], ["La", 0.1492, 0.4767, 0.3736], ["Si", 0.3422, 0.3744, 0.1641], ["O", 0.0931, 0.2956, 0.3306], ["La", 0.6311, 0.6569, 0.5408], ["La", 0.6969, 0.3064, 0.9532], ["O", 0.1009, 0.2732, 0.9159], ["La", 0.8294, 0.1717, 0.3809], ["La", 0.2475, 0.7019, 0.5716], ["Si", 0.5772, 0.1539, 0.7867], ["O", 0.2018, 0.6861, 0.1543], ["O", 0.5251, 0.8868, 0.3186], ["O", 0.8444, 0.9956, 0.7723], ["Si", 0.4132, 0.5421, 0.3528], ["N", 0.0129, 0.1667, 0.5204], ["O", 0.7611, 0.1453, 0.5615], ["O", 0.3588, 0.623, 0.9024], ["O", 0.7096, 0.8467, 0.8451], ["La", 0.3597, 0.9612, 0.6951], ["La", 0.918, 0.5658, 0.69], ["O", 0.3651, 0.0206, 0.2082], ["Si", 0.1697, 0.9736, 0.9346], ["O", 0.0212, 0.1722, 0.088], ["N", 0.5778, 0.4601, 0.8943], ["O", 0.313, 0.6345, 0.3808], ["Si", 0.0725, 0.4039, 0.8753], ["La", 0.8517, 0.6183, 0.0106], ["O", 0.6921, 0.6107, 0.1132], ["La", 0.3909, 0.398, 0.8524], ["La", 0.444, 0.9794, 0.0201], ["Si", 0.0938, 0.1818, 0.4071], ["Si", 0.4133, 0.6584, 0.7813], ["O", 0.9881, 0.3925, 0.7678], ["La", 0.5056, 0.6246, 0.0528], ["N", 0.0622, 0.8198, 0.3033], ["O", 0.3487, 0.7703, 0.7313], ["Si", 0.382, 0.4603, 0.5851], ["La", 0.99, 0.9546, 0.1603], ["La", 0.9867, 0.365, 0.1509], ["La", 0.906, 0.2143, 0.6804], ["O", 0.0139, 0.4775, 0.9836], ["O", 0.6828, 0.0177, 0.3798], ["O", 0.4337, 0.8064, 0.0904], ["O", 0.1899, 0.4653, 0.8517], ["O", 0.7253, 0.888, 0.1985], ["O", 0.8235, 0.0825, 0.192], ["O", 0.2976, 0.8597, 0.4705], ["O", 0.0549, 0.7016, 0.5897], ["O", 0.7713, 0.5676, 0.8407], ["N", 0.7529, 0.5446, 0.4184], ["O", 0.2062, 0.3628, 0.148], ["O", 0.492, 0.8972, 0.8445], ["O", 0.1397, 0.8479, 0.8949], ["O", 0.0387, 0.0858, 0.309], ["Si", 0.66, 0.8913, 0.325], ["O", 0.8021, 0.3988, 0.091], ["O", 0.2251, 0.1308, 0.4022], ["Si", 0.5877, 0.8154, 0.7853], ["Si", 0.7547, 0.9742, 0.8723], ["O", 0.5847, 0.8412, 0.6497], ["O", 0.65, 0.0668, 0.8734], ["O", 0.0579, 0.0547, 0.8955], ["O", 0.1642, 0.9222, 0.6598], ["O", 0.5265, 0.092, 0.6775], ["O", 0.1734, 0.982, 0.0734], ["O", 0.995, 0.7449, 0.0939], ["O", 0.4913, 0.2169, 0.8777], ["O", 0.6066, 0.0688, 0.1228], ["O", 0.3521, 0.4346, 0.2932], ["La", 0.6838, 0.4637, 0.2523], ["La", 0.1101, 0.9525, 0.4711], ["O", 0.8686, 0.3699, 0.3249], ["O", 0.7192, 0.8035, 0.4113], ["O", 0.287, 0.0188, 0.8835], ["N", 0.5597, 0.6765, 0.8053], ["La", 0.0033, 0.8492, 0.735], ["O", 0.4701, 0.4943, 0.473], ["La", 0.2161, 0.151, 0.1919], ["La", 0.34, 0.8232, 0.2713], ["Si", 0.8568, 0.4467, 0.4442], ["La", 0.1582, 0.6562, 0.9531], ["N", 0.3912, 0.5598, 0.684], ["O", 0.8294, 0.3618, 0.5486], ["O", 0.8029, 0.7096, 0.6106], ["O", 0.3975, 0.2479, 0.1813], ["La", 0.6265, 0.3178, 0.5681], ["O", 0.8863, 0.2107, 0.9047], ["O", 0.6526, 0.5028, 0.6685], ["Si", 0.6402, 0.5452, 0.8021], ["La", 0.7387, 0.9524, 0.5785], ["O", 0.0223, 0.5915, 0.2553]]}, "run_times": ["r²SCAN and HSE06 on the channel's crystal in our DFT code (8 atoms): 8 s on 16 vCPUs (Intel Xeon).", "melt, quench and vibrations of the glass with PET-MAD, 6 runs (105 atoms): 1,453 to 2,570 s each on 4 vCPUs (AMD EPYC, Intel Xeon).", "r²SCAN relaxation of the glass in our DFT code, 6 runs (105 atoms): 165 to 677 s each on 16 vCPUs (AMD EPYC).", "levels of the glass in our DFT code, once with HSE06 and twice with dielectric-dependent PBE0, 6 runs (105 atoms): 251 to 598 s each on 16 vCPUs (AMD EPYC, Intel Xeon).", "melt and quench of the insulator on the channel with PET-MAD, 10 runs (271 atoms): 1,059 to 2,061 s each on 16 vCPUs (AMD EPYC).", "r²SCAN relaxation of the stack in our DFT code, 10 runs (367 atoms): 208 to 428 s each on 16 vCPUs (AMD EPYC, Intel Xeon)."]}